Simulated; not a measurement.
{"layers_of": "Cp", "formula": "C5H5", "series": "Only the coverage changes.", "abbreviations": {"Cp": "cyclopentadienyl, C5H5"}, "face": "NiAl(100)", "about": "Part of a network of reactions for the thermal atomic layer deposition of NiAl on itself. The slab was cut from the crystal at rev-vdW-DF2's lattice (a = 2.881 Å), and is 8.6 Å thick, with its lowest 57% of atoms held and Al outermost. In rev-vdW-DF2 its surface energy is 26% above that of the lowest face that was tried, (110), at chemical potentials midway between those of the film's equilibria with its two neighbouring solids. In rev-vdW-DF2's tests of this slab with Cl, CO and an adatom, a finer k-mesh than the energies' moved an energy of adsorption by up to 0.02 eV (1.4%), a wider cell (where the site was the same) by 0.007 eV (0.4%), and more held layers by 0.03 eV (1.9%), where the percentages are of those energies' mean size.", "method": "Plane-wave PAW DFT in our DFT code. rev-vdW-DF2 made the structures and vibrations, from starts that learned potentials proposed, and r²SCAN+rVV10, optB88-vdW and RPBE are single points on those structures. optB88-vdW is close kin to rev-vdW-DF2, so their agreement shows little. RPBE has no dispersion, so it binds large fragments too weakly, to the slab and to each other. A star marks what is adsorbed. Energies are electronic, with no zero-point energy unless they say so. PET-MAD ran with D3 dispersion. The slab is Al72Ni54, with its lowest 72 atoms held, in a cell of 1.49 nm² by 27.5 Å, with a dipole correction. Its k-mesh is 2×2 shifted for structures and 3×3 shifted for energies, which are extrapolated from a Gaussian smearing of 0.2 eV. Each energy had a search for lower electronic states. rev-vdW-DF2's also tested for a magnet, and the other methods have spin only where it found one. Each layer is the lowest that was found with every copy whole and touching the slab, and with no atom of the slab over about 1.8 Å from its site. It has to repeat with the cell, so an order that doesn't fit is missed. Copies may not come within bonding distance, of about 1.25 single bonds, except by metal, Si or B atoms, or as bare P. Nothing here tests a layer against breaking up, or against a compound of the film. The cell holds only a few copies, and some counts can't pack evenly in it. So where the binding jumps, and by how much, depends on the cell as well as on the ligand. ", "known_errors": ["Against 9 binding energies of H, O and small molecules on Ru, Rh and Ir, derived from measurements, the mean absolute error was 0.33 eV (29% of the mean size) in rev-vdW-DF2, 0.49 (43%) in r²SCAN+rVV10, 0.33 (29%) in optB88-vdW and 0.29 (25%) in RPBE. In rev-vdW-DF2, all of them were too strong. RPBE's error is mostly that of NH₃ and two alkanes, which it binds too weakly or not at all. In rev-vdW-DF2, 7 differences between them of over 0.2 eV (0.61 on average) were 25% off, and 100% had the right sign. So rev-vdW-DF2 missed our pass mark (0.2 eV and 25%, with differences under 50% off and 85% right in sign). Trends between faces are barely tested. No measured case had a halogen, a precursor or a large ligand, or was on Mo or a compound.", "Against the 7 densest layers seen in vacuum on Ru and Rh, the mean absolute error was 0.10 of a layer (17% of the mean size) in rev-vdW-DF2, 0.14 (23%) in r²SCAN+rVV10, 0.10 (17%) in optB88-vdW and 0.08 (14%) in RPBE. Ours end where one more molecule binds by under 30 kT, partly at assumed temperatures, and Cl's and Br's were 56% and 31% too dense in rev-vdW-DF2, though slow sticking may limit the measured ones. Against 2 measured falls of binding with coverage on Ru, the mean absolute error was 0.18 eV (41% of the mean size) in rev-vdW-DF2, 0.15 (34%) in r²SCAN+rVV10, 0.18 (40%) in optB88-vdW and 0.07 (16%) in RPBE. So rev-vdW-DF2 met our pass mark (20% in the layers, and 0.2 eV and 50% in the falls). No measured case was of a large ligand, or on Mo or a compound.", "For 42 random fragments and faces, a search twice as long from another seed differed by 0.010 eV a copy on average over 216 counts (4% of their mean change with coverage), and 0.24 at worst, where no atom of the slab had moved by over 0.8 Å. Where one had, it was 0.037 eV a copy on average over 69 counts (11% of their mean change with coverage), and 0.23 at worst.", "In 54 random cases with no spin in the narrower cells, VASP's r²SCAN+rVV10 gave the changes in a copy's mean energy with coverage within 0.011 eV of this program's on average (2.4% of their mean size), and 0.05 eV at worst."], "search": "At each count the learned potential PET-MAD began 64 to 96 relaxations, of ordered and random arrangements and of changes to the lowest. Another learned potential also ranked the lowest, with short anneals. DFT relaxed up to 4 of each count, and a lower one may exist.", "reaction": "5 CH4(g) → (Cp)* + 7.5 H2(g)", "how_to_read": "A further copy's energy is the mean for those added since the row before. Structures have z from the clean slab's highest atom, and leave out H. Distances between copies leave out H.", "clean_face_in_rev-vdW-DF2": {"sides_Å": [[12.22, 0.0], [0.0, 12.22]], "repeats_of_its_smallest_cell": 18, "work_function_eV": 4.24, "highest_atoms_Å": "Ni 10.19 10.19 -1.38; Ni 6.11 10.18 -1.37; Ni 8.15 8.15 -1.38; Ni 10.18 6.11 -1.38; Ni 2.04 10.18 -1.39; Ni 4.08 8.15 -1.38; Ni 6.11 6.11 -1.38; Ni 8.14 4.07 -1.38; Ni 10.18 2.04 -1.38; Ni 0.00 8.15 -1.38; Ni 2.04 6.11 -1.38; Ni 4.07 4.08 -1.38; Ni 6.11 2.04 -1.38; Ni 8.15 0.00 -1.38; Ni 0.00 4.07 -1.38; Ni 2.03 2.04 -1.38; Ni 4.07 0.00 -1.38; Ni 0.00 0.00 -1.38; Al 10.18 8.15 0.00; Al 6.11 8.15 0.00; Al 8.15 6.11 0.00; Al 10.18 4.08 0.00; Al 2.04 8.15 0.00; Al 4.08 6.11 0.00; Al 6.11 4.07 0.00; Al 8.15 2.04 0.00; Al 10.19 0.00 0.00; Al 0.00 6.11 0.00; Al 2.04 4.07 0.00; Al 4.07 2.04 0.00; Al 6.11 0.00 0.00; Al 8.15 10.18 0.00; Al 0.00 2.03 0.00; Al 2.04 0.00 0.00; Al 4.07 10.18 0.00; Al 0.00 10.18 0.00"}, "layers": [{"copies": 1, "per_nm²": 0.7, "each_further_copy_eV": {"rev-vdW-DF2": 3.71, "r²SCAN+rVV10": 4.28, "optB88-vdW": 3.65, "RPBE": 5.26, "range": "1.61 eV, 38% of their mean size (0.63 eV without RPBE)", "signs": "agree"}, "in_rev-vdW-DF2": {"copies_by_their_bonds": {"C to 1 Al (×5)": 1}, "bonds_to_the_slab_Å": {"C–Al": "2.04 to 2.52"}, "mean_bader_charge_e": -2.02, "work_function_eV": 4.03, "largest_move_of_a_slab_atom_Å": 0.09, "structure_Å": "C 5.30 7.48 2.25; C 3.97 6.91 1.94; C 3.00 8.15 1.89; C 3.95 9.40 1.95; C 5.28 8.86 2.26"}}, {"copies": 2, "per_nm²": 1.3, "each_further_copy_eV": {"rev-vdW-DF2": 3.82, "r²SCAN+rVV10": 4.43, "optB88-vdW": 3.74, "RPBE": 5.43, "range": "1.69 eV, 39% of their mean size (0.69 eV without RPBE)", "signs": "agree"}, "mean_of_all_copies_eV": {"rev-vdW-DF2": 3.77, "r²SCAN+rVV10": 4.35, "optB88-vdW": 3.69, "RPBE": 5.35}, "in_rev-vdW-DF2": {"copies_by_their_bonds": {"C to 1 Al (×5)": 2}, "bonds_to_the_slab_Å": {"C–Al": "2.05 to 2.55"}, "to_the_nearest_other_copy_Å": "4.06", "mean_bader_charge_e": -2.02, "work_function_eV": 3.9, "largest_move_of_a_slab_atom_Å": 0.12, "structure_Å": "C 1.38 11.40 2.23; C 0.80 10.07 1.92; C 2.04 9.10 1.87; C 3.29 10.04 1.94; C 2.75 11.38 2.25; C 12.89 5.29 2.23; C 13.46 3.96 1.92; C 12.22 2.99 1.87; C 10.97 3.93 1.94; C 11.51 5.27 2.25"}}, {"copies": 3, "per_nm²": 2.0, "each_further_copy_eV": {"rev-vdW-DF2": 3.88, "r²SCAN+rVV10": 4.46, "optB88-vdW": 3.8, "RPBE": 5.6, "range": "1.80 eV, 41% of their mean size (0.66 eV without RPBE)", "signs": "agree"}, "mean_of_all_copies_eV": {"rev-vdW-DF2": 3.81, "r²SCAN+rVV10": 4.39, "optB88-vdW": 3.73, "RPBE": 5.43}, "in_rev-vdW-DF2": {"copies_by_their_bonds": {"C to 1 Al (×4)": 2, "C to 1 Al (×5)": 1}, "bonds_to_the_slab_Å": {"C–Al": "2.05 to 2.54"}, "to_the_nearest_other_copy_Å": "3.67 to 3.97", "mean_bader_charge_e": -2.02, "work_function_eV": 3.79, "largest_move_of_a_slab_atom_Å": 0.13, "structure_Å": "C 1.30 11.38 2.24; C 0.77 10.04 1.92; C 2.03 9.11 1.86; C 3.26 10.08 1.90; C 2.67 11.42 2.20; C 4.79 5.27 2.23; C 5.33 3.93 1.91; C 4.07 2.98 1.85; C 2.84 3.95 1.91; C 3.41 5.29 2.21; C 8.25 1.22 1.89; C 9.23 0.00 1.86; C 8.31 -1.27 1.92; C 6.96 -0.75 2.23; C 6.91 0.63 2.18"}}, {"copies": 4, "per_nm²": 2.7, "each_further_copy_eV": {"rev-vdW-DF2": 3.9, "r²SCAN+rVV10": 4.47, "optB88-vdW": 3.82, "RPBE": 5.7, "range": "1.88 eV, 42% of their mean size (0.65 eV without RPBE)", "signs": "agree"}, "mean_of_all_copies_eV": {"rev-vdW-DF2": 3.83, "r²SCAN+rVV10": 4.41, "optB88-vdW": 3.75, "RPBE": 5.5}, "in_rev-vdW-DF2": {"copies_by_their_bonds": {"C to 1 Al (×4)": 4}, "bonds_to_the_slab_Å": {"C–Al": "2.04 to 2.49"}, "to_the_nearest_other_copy_Å": "3.65 to 3.66", "mean_bader_charge_e": -2.03, "work_function_eV": 3.69, "largest_move_of_a_slab_atom_Å": 0.14, "structure_Å": "C 6.85 7.98 1.90; C 8.13 7.06 1.84; C 9.35 8.06 1.88; C 8.73 9.39 2.17; C 7.36 9.32 2.22; C 2.20 8.92 1.89; C 3.12 10.18 1.83; C 2.13 11.40 1.86; C 0.80 10.81 2.15; C 0.86 9.43 2.20; C 9.57 3.27 2.18; C 8.97 1.94 1.88; C 10.20 0.95 1.84; C 11.47 1.88 1.89; C 10.94 3.22 2.21; C 3.90 2.80 1.89; C 2.99 4.07 1.83; C 3.98 5.29 1.86; C 5.31 4.69 2.15; C 5.25 3.31 2.20"}}, {"copies": 5, "per_nm²": 3.3, "each_further_copy_eV": {"rev-vdW-DF2": 5.86, "r²SCAN+rVV10": 6.52, "optB88-vdW": 5.75, "RPBE": 7.69, "range": "1.94 eV, 30% of their mean size (0.77 eV without RPBE)", "signs": "agree"}, "mean_of_all_copies_eV": {"rev-vdW-DF2": 4.24, "r²SCAN+rVV10": 4.83, "optB88-vdW": 4.15, "RPBE": 5.93}, "in_rev-vdW-DF2": {"copies_by_their_bonds": {"C to 1 Al (×4)": 3, "C to 1 Al (×5)": 1, "C to 1 Al": 1}, "bonds_to_the_slab_Å": {"C–Al": "2.04 to 2.50"}, "to_the_nearest_other_copy_Å": "3.14 to 3.28", "mean_bader_charge_e": -1.76, "work_function_eV": 3.91, "largest_move_of_a_slab_atom_Å": 0.17, "structure_Å": "C 6.73 7.77 2.02; C 8.06 7.08 1.83; C 9.11 8.26 1.81; C 8.26 9.55 1.90; C 6.91 9.14 2.18; C 2.30 8.98 1.88; C 3.18 10.26 1.81; C 2.16 11.45 1.83; C 0.84 10.81 2.11; C 0.95 9.44 2.20; C 8.89 2.63 2.13; C 8.89 1.25 2.14; C 10.22 0.69 1.85; C 11.19 1.93 1.82; C 10.24 3.17 1.87; C 3.81 2.70 1.96; C 3.04 4.01 1.80; C 4.16 5.13 1.80; C 5.48 4.35 1.94; C 5.16 2.99 2.20; C 11.41 6.82 4.14; C 11.09 6.13 3.00; C 12.32 5.77 2.27; C 13.40 6.29 3.14; C 12.85 6.92 4.23"}}, {"copies": 6, "per_nm²": 4.0, "each_further_copy_eV": {"rev-vdW-DF2": 6.25, "r²SCAN+rVV10": 7.02, "optB88-vdW": 6.07, "RPBE": 7.58, "range": "1.51 eV, 22% of their mean size (0.95 eV without RPBE)", "signs": "agree"}, "mean_of_all_copies_eV": {"rev-vdW-DF2": 4.57, "r²SCAN+rVV10": 5.19, "optB88-vdW": 4.47, "RPBE": 6.21}, "in_rev-vdW-DF2": {"copies_by_their_bonds": {"C to 1 Al": 3, "C to 1 Al (×5)": 3}, "bonds_to_the_slab_Å": {"C–Al": "2.04 to 2.53"}, "to_the_nearest_other_copy_Å": "3.27", "mean_bader_charge_e": -1.37, "work_function_eV": 4.17, "largest_move_of_a_slab_atom_Å": 0.17, "structure_Å": "C 2.35 5.08 4.11; C 1.62 5.27 2.97; C 1.65 4.04 2.16; C 2.45 3.10 2.96; C 2.88 3.73 4.09; C 6.42 1.01 4.11; C 5.69 1.20 2.96; C 5.72 -0.03 2.16; C 6.52 -0.97 2.96; C 6.95 -0.34 4.10; C 10.50 9.15 4.11; C 9.76 9.35 2.96; C 9.80 8.12 2.16; C 10.60 7.17 2.96; C 11.03 7.81 4.10; C 0.78 9.60 2.05; C 2.10 8.95 1.82; C 3.13 10.13 1.82; C 2.26 11.43 1.90; C 0.90 10.97 2.17; C 4.85 5.53 2.05; C 6.17 4.88 1.82; C 7.20 6.06 1.82; C 6.33 7.35 1.90; C 4.97 6.90 2.17; C 8.93 1.45 2.05; C 10.25 0.81 1.82; C 11.28 1.98 1.82; C 10.40 3.28 1.90; C 9.04 2.82 2.17"}}, {"copies": 7, "per_nm²": 4.7, "each_further_copy_eV": {"rev-vdW-DF2": 7.17, "r²SCAN+rVV10": 7.79, "optB88-vdW": 7.07, "RPBE": 9.35, "range": "2.28 eV, 29% of their mean size (0.72 eV without RPBE)", "signs": "agree"}, "mean_of_all_copies_eV": {"rev-vdW-DF2": 4.94, "r²SCAN+rVV10": 5.56, "optB88-vdW": 4.84, "RPBE": 6.66}, "in_rev-vdW-DF2": {"copies_by_their_bonds": {"C to 1 Al": 3, "C to 1 Al (×5)": 2, "C to 1 Al (×2)": 2}, "bonds_to_the_slab_Å": {"C–Al": "2.02 to 2.49"}, "to_the_nearest_other_copy_Å": "3.12 to 3.26", "mean_bader_charge_e": -1.12, "work_function_eV": 3.83, "largest_move_of_a_slab_atom_Å": 0.2, "structure_Å": "C 1.41 8.92 1.98; C 0.82 10.25 1.75; C 2.01 11.25 1.78; C 3.28 10.34 1.87; C 2.78 8.99 2.09; C 10.82 -0.18 3.16; C 10.58 0.64 2.03; C 11.56 1.75 2.10; C 12.32 1.52 3.29; C 11.88 0.34 3.91; C 7.60 7.92 4.00; C 7.45 8.66 2.86; C 6.15 8.36 2.24; C 5.54 7.41 3.18; C 6.40 7.15 4.21; C 8.23 2.80 1.82; C 6.87 3.30 2.05; C 6.81 4.67 2.01; C 8.16 5.28 1.81; C 9.14 4.06 1.79; C 2.05 3.99 2.08; C 2.71 5.12 2.73; C 3.76 4.65 3.49; C 3.85 3.24 3.34; C 2.84 2.82 2.50; C 10.75 8.32 3.22; C 10.50 7.55 2.04; C 11.35 6.35 2.16; C 12.01 6.44 3.41; C 11.66 7.65 4.04; C 6.10 0.69 4.28; C 5.35 0.35 3.19; C 6.22 -0.28 2.18; C 7.54 -0.30 2.82; C 7.47 0.29 4.05"}}, {"copies": 8, "per_nm²": 5.4, "each_further_copy_eV": {"rev-vdW-DF2": 7.8, "r²SCAN+rVV10": 8.61, "optB88-vdW": 7.62, "RPBE": 9.84, "range": "2.22 eV, 26% of their mean size (0.99 eV without RPBE)", "signs": "agree"}, "mean_of_all_copies_eV": {"rev-vdW-DF2": 5.3, "r²SCAN+rVV10": 5.95, "optB88-vdW": 5.19, "RPBE": 7.06}, "in_rev-vdW-DF2": {"copies_by_their_bonds": {"C to 1 Al": 5, "C to 1 Al (×5)": 2, "C to 1 Al (×2)": 1}, "bonds_to_the_slab_Å": {"C–Al": "2.02 to 2.53"}, "to_the_nearest_other_copy_Å": "2.99 to 3.17", "mean_bader_charge_e": -1.05, "work_function_eV": 4.13, "largest_move_of_a_slab_atom_Å": 0.32, "structure_Å": "C 10.36 12.47 4.40; C 10.06 13.13 3.25; C 9.76 12.16 2.18; C 9.91 10.85 2.85; C 10.28 11.05 4.15; C 5.50 1.65 3.71; C 4.99 1.14 2.54; C 5.79 -0.02 2.12; C 6.76 -0.19 3.21; C 6.59 0.82 4.13; C 2.64 6.30 3.10; C 3.97 6.12 2.46; C 4.75 5.49 3.58; C 3.97 5.38 4.70; C 2.65 5.87 4.39; C 10.96 7.53 3.91; C 11.00 7.42 2.54; C 11.60 6.14 2.14; C 11.87 5.49 3.45; C 11.48 6.32 4.47; C 8.06 2.97 1.74; C 6.81 3.86 1.75; C 7.27 5.21 2.00; C 8.64 5.30 2.02; C 9.26 3.96 1.81; C 2.13 9.15 1.83; C 0.80 9.78 2.06; C 0.90 11.16 2.10; C 2.25 11.61 1.79; C 3.12 10.34 1.75; C 2.56 3.24 2.79; C 1.54 3.63 1.88; C 0.42 2.67 2.08; C 0.82 1.84 3.16; C 2.12 2.17 3.56; C 5.50 8.68 3.42; C 6.37 8.75 2.22; C 7.68 8.29 2.74; C 7.56 7.93 4.06; C 6.20 8.19 4.48"}}], "denser_layers": "The search stopped once further copies bound over 3.5 eV more weakly than a lone one on PET-MAD. Beyond 7 in the cell further copies bind over 3.5 eV more weakly than a lone one in rev-vdW-DF2, so those rows are forced packings. A real layer may saturate well before that.", "whether_the_methods_agree_on_further_copies": {"margin_eV": 0.05, "on_each_member's_sign": {"agree": 8, "disagree": 0}, "on_each_pair's_order": {"agree": 24, "disagree": 1, "too_close_to_tell": 3}}, "run_times": ["a search for a fragment's layers with the learned potential PET-MAD (206 atoms): 4,645 s on 16 vCPUs (Intel Xeon).", "anneals by molecular dynamics, and relaxations with a learned potential, and not DFT, 8 runs (136 to 206 atoms): 107 to 145 s each on one shared H100.", "relaxations with a learned potential, and not DFT, 8 runs (136 to 206 atoms): 2 to 7 s each on one shared H100.", "rev-vdW-DF2 relaxation of a slab in our DFT code, 33 runs (126 to 206 atoms): 69 to 1,440 s each on 16 vCPUs (AMD EPYC, Intel Xeon).", "rev-vdW-DF2 single point on a slab in our DFT code, with a search for lower electronic states, 9 runs (126 to 196 atoms): 41 to 1,997 s each on 16 vCPUs (AMD EPYC, Intel Xeon).", "r²SCAN+rVV10 single point on a slab in our DFT code, with a search for lower electronic states, 8 runs (126 to 196 atoms): 284 to 670 s each on 16 vCPUs (AMD EPYC, Intel Xeon).", "optB88-vdW single point on a slab in our DFT code, with a search for lower electronic states, 8 runs (126 to 196 atoms): 108 to 259 s each on 16 vCPUs (AMD EPYC, Intel Xeon).", "RPBE single point on a slab in our DFT code, with a search for lower electronic states, 8 runs (126 to 196 atoms): 54 to 330 s each on 16 vCPUs (AMD EPYC, Intel Xeon).", "rev-vdW-DF2 single point on a slab in our DFT code, with a search for lower electronic states (206 atoms): 1,319 s on 32 vCPUs (Intel Xeon).", "r²SCAN+rVV10 single point on a slab in our DFT code, with a search for lower electronic states (206 atoms): 518 s on 32 vCPUs (Intel Xeon).", "optB88-vdW single point on a slab in our DFT code, with a search for lower electronic states (206 atoms): 64 s on 32 vCPUs (AMD EPYC).", "RPBE single point on a slab in our DFT code, with a search for lower electronic states (206 atoms): 173 s on 32 vCPUs (Intel Xeon)."]}